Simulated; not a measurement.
{"reaction": "Ti(NMe2)3(SMe) → Ti(NMe2)3 + SMe", "what": "Loss of SMe from tris(dimethylamido)(methanethiolato)titanium as a radical, in the gas", "ligands": {"NMe2": "dimethylamido", "SMe": "methanethiolato"}, "about": "Each species is calculated as one uncharged molecule in vacuum, in its lowest form found, whatever its form in a real solid, liquid or vapour. Molecules are chosen to fill series, and some have never been made.", "series": ["Loss of SMe from M(NMe2)3(SMe) as a radical, in the gas", "Loss of X from Ti(NMe2)3X as a radical, in the gas", "Loss of SMe from Ti(SMe)Z3 as a radical, in the gas"], "method": {"program": "The DFT code, in Gaussian basis sets, with all electrons and scalar relativity (X2C).", "structures": "Shapes, conformers and spins were searched with the learned potential OrbMol-v2. The lowest few of each spin were then relaxed in PBE0-D3(BJ), which also gave the harmonic vibrations. That used x2c-TZVPPall on C and H, and the energies' basis on other atoms.", "energies": "Single points on those structures, each with a search for lower electronic states, in x2c-TZVPPall (quadruple zeta from K on) with added diffuse functions, and with no counterpoise correction. Open shells are unrestricted, and so is a singlet where that lowers it. Each species has the spin that is lowest in ωB97M-V, which is the main method. ωB97M(2) is a double hybrid. Its second-order term can fail badly for a partly filled d shell, above all in the first row.", "CCSD(T)": "On restricted Hartree–Fock orbitals, in x2c-TZVPPall, plus MP2's change on going to x2c-QZVPPall with added diffuse functions. Hf to Hg instead have cc-pwCVTZ-PP and cc-pwCVQZ-PP, with core potentials. The valence is correlated, with any shells just under it, and the rest is frozen. It isn't extrapolated to a complete basis.", "thermal_terms": "An ideal gas at 1 bar, of rigid rotors with PBE0-D3(BJ)'s unscaled harmonic vibrations. The entropy of modes under about 100 cm⁻¹ is damped by Grimme's formula. Only one conformer counts, so entropies and free energies of floppy molecules are rough. All the methods share these terms, and the spin–orbit shift.", "charges_and_bond_orders": "Intrinsic charges and spin populations come from the DFT code's own form of intrinsic atomic orbitals, and bond orders are Wiberg–Mayer indices in similar orbitals.", "spin_orbit_coupling": "Only degenerate radicals' first-order lowering is counted, from their PBE0 orbitals, or for a free atom from the DFT code's built-in PBE atom."}, "check_against_measurements": "This reaction counts as unchecked, as the check had too few cases like it. On 30 measured transition metals' bond enthalpies (nearly all to F, Cl or methyl, and none of them to Zr or Hf), ωB97M-V is off by a mean of 18 kJ/mol (4.8%), and passes the marks that were set beforehand.", "check_of_the_search": "Of 139 random reactions that were searched again, with 2.5 times the effort and other random starts, 0 of 263 species and 2 of 32 saddles came out over 4 kJ/mol lower. The largest fall in a barrier was 41 kJ/mol (13%). The reaction enthalpies moved by a mean of 0.1 kJ/mol (0.04%). That leaves out 1 whose repeat hadn't ended.", "doubts": ["Some of these results are doubtful; see the notes after them."], "products_less_reactants": {"enthalpy_at_298_K_kJ_per_mol": {"ωB97M-V": 313.9, "PBE0-D3(BJ)": 321.5, "r²SCAN-D4": 336.6, "ωB97M(2)": 341.6, "CCSD(T)": 343.3}, "agreement": "The 5 values agree on its sign. They span 29 kJ/mol, or 9% of ωB97M-V's.", "its_parts_kJ_per_mol": {"ωB97M-V electronic energy": 326.6, "spin–orbit shift": -2.2, "PBE0-D3(BJ) zero-point energy": -11.8, "heating to 298 K": 1.4}, "PBE0-D3(BJ)_entropy_at_298_K_J_per_mol_K": 165, "ωB97M-V_Gibbs_energy_at_1_bar_kJ_per_mol": {"298 K": 265, "500 K": 230, "700 K": 195}, "D3(BJ)_dispersion's_part_of_PBE0's_value_kJ_per_mol": 23.7}, "the_broken_bond_in_PBE0-D3(BJ)": {"ligand": "SMe", "distances_Å": {"Ti–S": 2.345}, "bond_order": 0.84, "relaxed_force_constant_N_per_m": 161, "ligand's_intrinsic_charge_e": -0.43, "ligand's_Bader_charge_e": -0.6, "electronic_energy_to_part_the_unrelaxed_fragments_kJ_per_mol": 363, "their_relaxation_afterwards_kJ_per_mol": {"the rest": -27, "the ligand": -2}}, "ceilings_on_the_rate": {"method": "A rough ceiling, as no path was searched: the equilibrium constant, times the rate at which the two products would rejoin if every collision of hard spheres 5 Å across did so, and at most kT/h. A barrier to rejoining, a change of spin or the need to line up makes the real rate lower, perhaps by powers of ten. It's the forward rate alone, in the high-pressure limit, so a small molecule at a reactor's pressure can be far slower, and a surface far faster. The rates aren't checked against measurements, and an error of 10 kJ/mol changes one 8-fold at 300 °C. The methods share their entropies, whose error can be tenfold too, and isn't in the spread.", "200 °C": {"log10_of_the_rate_per_s": {"ωB97M-V": -16.1, "PBE0-D3(BJ)": -16.9, "r²SCAN-D4": -18.6, "ωB97M(2)": -19.1, "CCSD(T)": -19.3}, "spread_across_methods_in_powers_of_ten": 3.2, "in_ωB97M-V": {"set_by": "the products' parting", "ΔH_kJ_per_mol": 313, "log10_of_the_prefactor_of_exp(−ΔH/RT)_per_s": 18.4}}, "300 °C": {"log10_of_the_rate_per_s": {"ωB97M-V": -10.0, "PBE0-D3(BJ)": -10.7, "r²SCAN-D4": -12.1, "ωB97M(2)": -12.6, "CCSD(T)": -12.7}, "spread_across_methods_in_powers_of_ten": 2.7, "in_ωB97M-V": {"set_by": "the products' parting", "ΔH_kJ_per_mol": 311, "log10_of_the_prefactor_of_exp(−ΔH/RT)_per_s": 18.4}}, "400 °C": {"log10_of_the_rate_per_s": {"ωB97M-V": -5.8, "PBE0-D3(BJ)": -6.4, "r²SCAN-D4": -7.5, "ωB97M(2)": -7.9, "CCSD(T)": -8.1}, "spread_across_methods_in_powers_of_ten": 2.3, "in_ωB97M-V": {"set_by": "the products' parting", "ΔH_kJ_per_mol": 310, "log10_of_the_prefactor_of_exp(−ΔH/RT)_per_s": 18.3}}}, "species": [{"species": "Ti(NMe2)3(SMe)", "name": "tris(dimethylamido)(methanethiolato)titanium", "formula": "C7H21N3STi", "spin": "singlet", "starts_relaxed": {"by the learned potential": 32, "by DFT, until clearly higher": 2}, "in_PBE0-D3(BJ)": {"bonds_to_the_centre": [{"ligand": "NMe2", "count": 1, "distances_Å": {"Ti–N": 1.872}, "bond_order": 1.05, "relaxed_force_constant_N_per_m": 332, "ligand's_intrinsic_charge_e": -0.24}, {"ligand": "NMe2", "count": 2, "distances_Å": {"Ti–N": 1.886}, "bond_order": 1.01, "relaxed_force_constant_N_per_m": 317, "ligand's_intrinsic_charge_e": -0.28}, {"ligand": "SMe", "count": 1, "distances_Å": {"Ti–S": 2.345}, "bond_order": 0.84, "relaxed_force_constant_N_per_m": 161, "ligand's_intrinsic_charge_e": -0.43}], "angles_degrees": {"N–Ti–N": [108, 110, 111], "N–Ti–S": [105, 109, 114]}, "centre's_charge_e": {"intrinsic": 1.24, "Bader": 2.04}, "dipole_moment_D": 2.53, "highest_filled_level_eV": -5.93, "orbital_gap_eV": 5.08, "zero_point_energy_kJ_per_mol": 746.0, "entropy_at_298_K_J_per_mol_K": 597, "strongest_harmonic_infrared_bands_[cm⁻¹,km/mol]": [[988, 366], [1298, 151], [2976, 523], [2984, 106], [3014, 148]], "atoms_Å": "Ti 0.000 0.000 0.000; C 1.036 0.873 2.421; N 1.291 0.916 1.000; C 2.421 1.723 0.638; H 0.848 1.875 2.827; H 1.879 0.435 2.970; H 0.148 0.268 2.638; H 2.557 1.723 -0.443; H 3.345 1.343 1.096; H 2.295 2.763 0.970; C 0.804 -2.566 1.383; N -0.014 -1.828 0.460; C -1.086 -2.614 -0.098; H 1.600 -1.935 1.777; H 1.273 -3.432 0.894; H 0.217 -2.950 2.229; H -1.772 -2.981 0.677; H -1.679 -2.022 -0.804; H -0.702 -3.485 -0.647; C 0.337 1.448 -2.420; N 0.373 0.125 -1.842; C 0.664 -0.900 -2.806; H -0.419 1.520 -3.214; H 0.086 2.196 -1.663; H 1.307 1.721 -2.861; H -0.085 -0.923 -3.610; H 0.683 -1.879 -2.327; H 1.642 -0.737 -3.280; C -3.154 0.422 -0.818; S -2.024 1.101 0.436; H -3.572 -0.529 -0.491; H -2.649 0.286 -1.774; H -3.970 1.131 -0.956"}}, {"species": "Ti(NMe2)3", "name": "tris(dimethylamido)titanium", "formula": "C6H18N3Ti", "spin": "doublet", "⟨S²⟩_in_ωB97M-V": 0.754, "starts_relaxed": {"by the learned potential": 32, "by DFT, until clearly higher": 1}, "in_PBE0-D3(BJ)": {"bonds_to_the_centre": [{"ligand": "NMe2", "count": 3, "distances_Å": {"Ti–N": 1.912}, "bond_order": 0.94, "relaxed_force_constant_N_per_m": 294, "ligand's_intrinsic_charge_e": -0.37}], "angles_degrees": {"N–Ti–N": [120]}, "centre's_charge_e": {"intrinsic": 1.12, "Bader": 1.73}, "centre's_intrinsic_spin_population": 1.11, "dipole_moment_D": 0.0, "highest_filled_level_eV": -4.65, "orbital_gap_eV": 4.0, "zero_point_energy_kJ_per_mol": 640.9, "entropy_at_298_K_J_per_mol_K": 517, "strongest_harmonic_infrared_bands_[cm⁻¹,km/mol]": [[599, 210], [991, 456], [1292, 172], [2966, 762], [3002, 274]], "atoms_Å": "Ti 0.000 0.000 0.000; C 2.470 1.646 0.042; N 1.031 1.610 0.056; C 0.455 2.928 0.118; H 2.889 0.636 0.031; H 2.859 2.181 -0.837; H 2.869 2.151 0.934; H 0.750 3.463 1.033; H -0.637 2.882 0.096; H 0.770 3.545 -0.736; C -2.789 -0.985 0.243; N -1.807 -0.005 0.630; C -2.342 0.972 1.542; H -2.372 -1.697 -0.473; H -3.659 -0.514 -0.237; H -3.162 -1.555 1.107; H -2.731 0.500 2.455; H -1.574 1.685 1.849; H -3.170 1.542 1.092; C 1.922 -1.640 -1.560; N 0.781 -1.607 -0.683; C 0.298 -2.927 -0.370; H 1.687 -2.147 -2.507; H 2.773 -2.170 -1.108; H 2.254 -0.629 -1.811; H -0.545 -2.882 0.324; H -0.036 -3.466 -1.269; H 1.077 -3.539 0.106"}}, {"species": "SMe", "name": "methanethiyl radical", "formula": "CH3S", "smiles": "C[S]", "spin": "doublet", "⟨S²⟩_in_ωB97M-V": 0.753}], "notes_on_the_results": {"doubts": ["ωB97M-V's reaction energy is 29 kJ/mol below CCSD(T)'s 356 (both electronic), so the main value is unsure."]}, "run_times": ["search over shapes, conformers and spins, with the learned potential OrbMol-v2, 3 runs (5 to 33 atoms): 11 to 570 s each on 4 vCPUs (AMD EPYC, Intel Xeon).", "PBE0-D3(BJ) relaxations and vibrations, in the DFT code, 2 runs (28 to 33 atoms): 239 to 654 s each on 16 vCPUs (AMD EPYC).", "single points in four functionals, with PBE0's charges and bond orders, in the DFT code, 2 runs (28 to 33 atoms): 211 s each on 16 vCPUs (AMD EPYC).", "PBE0-D3(BJ) relaxations and vibrations, in the DFT code (5 atoms): 32 s on 4 vCPUs (AMD EPYC).", "single points in four functionals, with PBE0's charges and bond orders, in the DFT code (5 atoms): 24 s on 4 vCPUs (AMD EPYC).", "CCSD(T) in a triple-zeta basis, and MP2 in a quadruple-zeta one, in the DFT code, 2 runs (28 to 33 atoms): 91 to 116 s each on one H200.", "CCSD(T) in a triple-zeta basis, and MP2 in a quadruple-zeta one, in the DFT code (5 atoms): 15 s on 4 vCPUs (AMD EPYC).", "PBE0-D3(BJ) single points of the two unrelaxed fragments, in the DFT code (28 atoms): 33 s on 8 vCPUs (AMD EPYC)."]}